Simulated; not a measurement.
{"formula": "Ba2Sr7Ca2", "space_group": "C2/m", "property": "magnetic ground state among collinear orders", "method": {"name": "r²SCAN", "program": "dft", "known_error": "On metals with no moment on V to Ni or in an f shell in our tests, it told rightly whether a magnet has a net moment or is an antiferromagnet in 4 of 7, gave moments to 7 of 18 that have no magnetic order, and made weak magnets' moments several times too large. Its competing phases and elements may have used any of our builds. Put on one zero, their energies agreed within 0.13 meV per atom in nine of ten, but about one magnetic run in fifty ended in another state."}, "notes": ["The moments are spins alone, and a site's is that within a sphere whose radius is about 0.4 of its atom's shortest bond.", "A label such as Sr2 counts that element's sites, in the structure's order."], "caution": "Some of these results are doubtful; see the notes after them.", "values": {"magnetic_order": "antiferromagnetic", "kind_of_order_is_decided_in_this_method": true, "net_moment_μB_per_formula_unit": 0.0, "site_moments_μB": {"Sr2": [0.04, -0.04], "Sr3": [0.02, -0.02], "Ca": [0.04, -0.04]}, "list_of_orders": [{"order": "the ground state's order (spins opposed in none of the Ca–Sr2 pairs at 3.91 Å and all at 4.29 Å)", "energy_meV_per_magnetic_atom": -23}, {"order": "spins opposed in half of the Sr3–Sr3 pairs at 4.20 Å", "energy_meV_per_magnetic_atom": -22}, {"order": "spins opposed in all of the Sr2–Sr3 pairs at 4.14 Å and all of the Sr3–Sr3 pairs at 4.20 Å", "energy_meV_per_magnetic_atom": -13.5}, {"order": "spins opposed in all of the Ca–Sr2 pairs at 3.91 Å, none of the Sr2–Sr3 pairs at 4.14 Å, half of the Ba–Ca pairs at 4.20 Å, half of the Sr3–Sr3 pairs at 4.20 Å and all of the Ca–Sr2 pairs at 4.29 Å", "energy_meV_per_magnetic_atom": -0.3}, {"order": "parallel spins", "energy_meV_per_magnetic_atom": 0}]}, "structure": {"cell": {"a": 8.835, "b": 11.785, "c": 12.179, "beta": 94.1}, "sites": [["Ba", "4g", 0, 0.271, 0], ["Sr", "2c", 0, 0, 0.5], ["Sr", "4i", 0.2779, 0, 0.1977], ["Sr", "8j", 0.1208, 0.3023, 0.3551], ["Ca", "4i", 0.1737, 0, 0.8429]], "relaxed_in": "r²SCAN", "starting_structure": "a calculated one from the Alexandria database"}, "ground_state": {"method": "r²SCAN", "program": "dft", "energy_above_hull_meV_per_atom": null}, "notes_on_the_results": {"notes": ["By their coarse meshes of k-points, the list's energies can be several meV off.", "Spins are parallel out to 3.99 Å, and opposed in all of the Ca–Sr2 pairs at 4.35 Å and in none at 4.90 Å. Each spin is spread over several atoms or lies between them. The spin density's absolute value adds up to 5.70 μB per formula unit, and the moments within atomic spheres, without their signs, to 0.25. The state that counts as parallel spins has a net moment of 0.54 μB per formula unit, though part of that state's own spin density is opposed, so that its absolute value adds up to 5.15. DFT often gives a metal weak moments that the real one lacks, so this one's may not be real.", "This is the lowest state found from 12 collinear starts. The list's distances and energies, per magnetic atom, are from rougher runs with fewer k-points, on the structure relaxed from parallel spins. With the two compared states relaxed and with the full k-points, this state lies 38 meV per magnetic atom below parallel spins. Most of the moment lies outside the spheres of the atoms that count as magnetic, so these energies aren't couplings between those atoms' spins. The list leaves out the starts that lost their opposed spins, or that were compared only on other k-points, and some higher states. The atoms that count as magnetic here are 2/7 of the Sr and all of the Ca."]}}